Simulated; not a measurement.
{"material": "P6₃/mmc Ti₂AlC(0001) on Fm-3m TaN(100)", "family": "joints between two conductors", "design": {"substrate": "TaN Fm-3m", "film": "Ti2AlC", "fit": 1}, "method": "One abrupt interface between two stoichiometric slabs in vacuum, at 0 K, with the film strained to the substrate. Indices are on the axes of each space group's standard setting. Each crystal was relaxed beforehand in r²SCAN+rVV10 in VASP. The learned potential PET-MAD ranked its faces and endings, and with D3 chose the arrangement, and but for magnetic metals and some other magnets set the film's thinning and inner displacements and each slab's far face, which DFT holds as they are. r²SCAN+rVV10 in our DFT code (PAW, 480 eV, dipole correction) relaxed up to 6 Å on each side of the interface, and the same atoms of each slab alone, for up to three pairs of endings. The values are those of the pair with the highest work of separation less the cost of its two cuts, which is the potential's less what the bare slabs gain in DFT.", "check_against_measurements": {"summary": "The works were compared with published values for 30 pairs. The 6 pairs of solid elements, whose values rest on estimated surface energies, were 0.27 J/m² off (root mean square), but the 24 of a metal on a carbide, nitride or boride, mostly measured as liquid drops and then raised by 28% (the median by which the solid metals' calculated surface energies exceed their liquids' measured surface tensions), were 1.3 J/m² too high on average, and their differences hardly beat predicting none (1.15 against 1.26 J/m²). The work functions of 41 faces, nearly all of elements, were 0.31 eV off, and 0.11 eV too low on average. Works between other compounds, and the distance, are unchecked. About a fifth of the library was added after this comparison: most of its magnets, ordered alloys and semimetals, every crystal of over 24 atoms, and those with Pr, Nd or a noble gas.", "properties": {"work of separation": {"bar": "missed, with an error in a change of 1.18 J/m², against a bar of 0.45 and 1.44 for predicting no change", "least_change_taken_as_resolved": "1.45 J/m²"}, "contact potential": {"bar": "missed, with an error in a change of 0.41 eV, against a bar of 0.30 and 0.82 for predicting no change", "least_change_taken_as_resolved": "0.45 eV"}}}, "warnings": ["Nothing tests how far the two crystals would react in time, or whether this interface could be grown. Other faces, endings or oxygen contents can give very different values."], "caution": "Some of these results are doubtful; see the notes after them.", "substrate": {"formula": "TaN", "space_group": "Fm-3m", "lattice_lengths_A": [4.389, 4.389, 4.389], "face": "(100)", "cells_in_the_ending": 1, "outer_planes_before_relaxing": "TaN, TaN at 2.2 Å", "on_the_relaxed_bare_face": "each element's outermost atom lies at a depth of 0.0 Å for N and 0.4 Å for Ta", "bare_work_function_eV": 3.09}, "film": {"formula": "Ti2AlC", "space_group": "P6_3/mmc", "lattice_lengths_A": [3.052, 3.052, 13.682], "face": "(0001)", "cells_in_the_ending": 1, "outer_planes_before_relaxing": "Ti, C at 1.1 Å, Ti at 2.3 Å", "on_the_relaxed_bare_face": "each element's outermost atom lies at a depth of 0.0 Å for Ti, 1.1 Å for C and 4.6 Å for Al", "note": "The lattice lengths are the unstrained crystal's, and the bare levels the strained film's.", "bare_work_function_eV": 4.81}, "fit": "6 cells of Ti₂AlC(0001) on 5 of TaN(100), with [11-20] along [011], in 48.1 Å² and 108 atoms; the film is strained by +1.7% and −2.2% in the plane and +0.2% along its normal", "values": {"work_of_separation_J_per_m2": 3.96, "shortest_distance_across_A": 2.08, "contact_potential_eV": 1.72}, "standard_errors": {}, "definitions": {"work_of_separation_J_per_m2": "The energy to part the interface into two relaxed slabs, with the film still strained.", "shortest_distance_across_A": "The shortest distance between an atom of the substrate and one of the film.", "contact_potential_eV": "The film's work function less the substrate's, on the bare faces that join."}, "search": ["the learned potential PET-MAD, with D3's dispersion, relaxed 32 placings of 2 pairs of endings, and has a work of separation of 4.07 J/m² for this one", "TaN ends, before relaxing and in one cell of its face, in TaN, TaN at 2.2 Å", "Ti₂AlC ends, before relaxing and in one cell of its face, in Ti, C at 1.1 Å, Ti at 2.3 Å"], "other_endings": [], "bonding": "shortest distance across 2.08 Å (Ti–N, the film's atom first); contacts within 1.17 times their covalent radii and 0.7 Å of both atoms' shortest: Ti–N 22.8 per nm² at 2.08–2.55 Å, Ti–Ta 8.3 per nm² at 2.73–2.85 Å", "structure": {"cell_A": [[3.103, 0.0, 0.0], [0.0, 15.516, 0.0], [0.0, 0.0, 38.4]], "symbols": "Ta N Ta N Ta N Ta N Ta N Ta N Ta N Ta N Ta N Ta N Ta N Ta N Ta N Ta N Ta N Ta N Ta N Ta N Ta N Ta N Ta N Ta N Ta N Ta N Ta N Ta N Ta N Ta N Ta N Ta N Al Ti C Ti Al Ti C Ti Al Ti C Ti Al Ti C Ti Al Ti C Ti Al Ti C Ti Al Ti C Ti Al Ti C Ti Al Ti C Ti Al Ti C Ti Al Ti C Ti Al Ti C Ti", "substrate_atoms": 60, "positions_from_the_learned_potential_A": [[1.27, 1.45, 6.94], [2.83, 15.42, 6.58], [2.87, 15.44, 8.86], [1.31, 1.48, 9.12], [1.26, 1.46, 11.33], [2.8, 15.42, 11.12], [2.9, 15.51, 13.33], [1.35, 1.53, 13.62], [1.33, 1.61, 15.86], [2.89, 15.48, 15.62], [2.89, 0.14, 17.88], [1.34, 1.43, 19.07], [1.27, 4.55, 6.94], [2.83, 3.0, 6.58], [2.87, 3.02, 8.86], [1.31, 4.58, 9.12], [1.26, 4.57, 11.33], [2.8, 3.01, 11.12], [2.9, 3.07, 13.31], [1.35, 4.62, 13.62], [1.34, 4.51, 15.85], [2.89, 3.06, 15.44], [2.89, 3.05, 18.22], [1.34, 4.7, 19.11], [1.27, 7.65, 6.94], [2.83, 6.11, 6.58], [2.87, 6.13, 8.86], [1.31, 7.68, 9.12], [1.26, 7.67, 11.33], [2.8, 6.11, 11.12], [2.9, 6.13, 13.33], [1.35, 7.71, 13.59], [1.34, 7.72, 15.8], [2.89, 6.17, 15.63], [2.9, 5.95, 17.86], [1.34, 7.55, 17.89], [1.27, 10.76, 6.94], [2.83, 9.21, 6.58], [2.87, 9.23, 8.86], [1.31, 10.79, 9.12], [1.26, 10.77, 11.33], [2.8, 9.22, 11.12], [2.9, 9.29, 13.33], [1.35, 10.83, 13.6], [1.34, 10.83, 15.84], [2.89, 9.24, 15.6], [2.89, 9.32, 17.89], [1.34, 9.87, 19.2], [1.27, 13.86, 6.94], [2.83, 12.31, 6.58], [2.87, 12.33, 8.86], [1.31, 13.89, 9.12], [1.26, 13.87, 11.33], [2.8, 12.32, 11.12], [2.9, 12.37, 13.33], [1.35, 13.96, 13.61], [1.34, 13.91, 15.83], [2.89, 12.38, 15.51], [2.88, 12.57, 17.74], [1.34, 14.08, 18.08], [2.9, 7.37, 31.82], [1.34, 8.21, 29.59], [2.89, 9.07, 28.42], [2.89, 7.34, 27.27], [1.34, 8.19, 25.02], [2.89, 7.35, 22.68], [2.89, 9.04, 21.53], [1.34, 8.1, 20.22], [1.34, 4.79, 31.82], [2.89, 5.63, 29.59], [1.34, 6.48, 28.42], [1.34, 4.75, 27.27], [2.89, 5.6, 25.02], [1.34, 4.77, 22.87], [1.34, 6.44, 21.61], [2.89, 5.42, 20.57], [2.9, 2.2, 31.82], [1.34, 3.04, 29.59], [2.89, 3.9, 28.42], [2.89, 2.17, 27.27], [1.34, 3.02, 25.02], [2.89, 2.17, 22.92], [2.89, 3.86, 21.8], [1.34, 3.05, 20.61], [1.34, 15.13, 31.82], [2.89, 0.45, 29.59], [1.34, 1.31, 28.42], [1.34, 15.1, 27.27], [2.89, 0.43, 25.02], [1.34, 15.06, 22.74], [1.34, 1.34, 21.84], [2.89, 0.7, 20.58], [2.9, 12.55, 31.82], [1.34, 13.38, 29.59], [2.89, 14.24, 28.42], [2.89, 12.51, 27.27], [1.34, 13.36, 25.02], [2.89, 12.53, 22.62], [2.89, 14.31, 21.49], [1.34, 13.51, 20.23], [1.34, 9.96, 31.82], [2.89, 10.8, 29.59], [1.34, 11.65, 28.42], [1.34, 9.93, 27.27], [2.89, 10.78, 25.02], [1.34, 9.94, 22.64], [1.34, 11.72, 21.5], [2.89, 10.78, 20.27]], "relaxed_positions_A": [[1.27, 1.45, 6.94], [2.83, 15.42, 6.58], [2.87, 15.44, 8.86], [1.31, 1.48, 9.12], [1.26, 1.46, 11.33], [2.8, 15.42, 11.12], [3.04, 15.58, 13.33], [1.49, 1.56, 13.66], [1.44, 1.64, 15.89], [2.99, 15.53, 15.64], [3.02, 0.18, 17.89], [1.43, 1.46, 19.02], [1.27, 4.55, 6.94], [2.83, 3.0, 6.58], [2.87, 3.02, 8.86], [1.31, 4.58, 9.12], [1.26, 4.57, 11.33], [2.8, 3.01, 11.12], [3.05, 3.1, 13.32], [1.49, 4.63, 13.65], [1.44, 4.55, 15.9], [3.0, 3.1, 15.48], [2.98, 3.11, 18.21], [1.43, 4.76, 19.05], [1.27, 7.65, 6.94], [2.83, 6.11, 6.58], [2.87, 6.13, 8.86], [1.31, 7.68, 9.12], [1.26, 7.67, 11.33], [2.8, 6.11, 11.12], [3.05, 6.15, 13.33], [1.49, 7.75, 13.52], [1.41, 7.74, 15.69], [2.99, 6.17, 15.62], [2.99, 6.05, 17.86], [1.43, 7.67, 17.78], [1.27, 10.76, 6.94], [2.83, 9.21, 6.58], [2.87, 9.23, 8.86], [1.31, 10.79, 9.12], [1.26, 10.77, 11.33], [2.8, 9.22, 11.12], [3.05, 9.35, 13.31], [1.48, 10.89, 13.57], [1.43, 10.86, 15.83], [2.98, 9.29, 15.6], [2.98, 9.36, 17.85], [1.42, 9.95, 19.16], [1.27, 13.86, 6.94], [2.83, 12.31, 6.58], [2.87, 12.33, 8.86], [1.31, 13.89, 9.12], [1.26, 13.87, 11.33], [2.8, 12.32, 11.12], [3.03, 12.46, 13.32], [1.48, 14.02, 13.6], [1.42, 13.91, 15.81], [2.99, 12.37, 15.5], [2.98, 12.63, 17.72], [1.45, 14.12, 18.1], [2.97, 7.43, 31.84], [1.42, 8.27, 29.6], [2.97, 9.12, 28.44], [2.97, 7.39, 27.29], [1.41, 8.25, 25.04], [2.97, 7.4, 22.7], [2.97, 9.11, 21.54], [1.42, 8.19, 20.28], [1.42, 4.84, 31.84], [2.97, 5.68, 29.6], [1.42, 6.54, 28.44], [1.42, 4.81, 27.29], [2.97, 5.66, 25.04], [1.42, 4.84, 22.89], [1.42, 6.51, 21.61], [2.97, 5.5, 20.54], [2.97, 2.26, 31.84], [1.42, 3.09, 29.6], [2.97, 3.95, 28.44], [2.97, 2.22, 27.29], [1.41, 3.07, 25.04], [2.97, 2.24, 22.91], [2.97, 3.95, 21.81], [1.42, 3.12, 20.59], [1.42, 15.19, 31.84], [2.97, 0.51, 29.6], [1.42, 1.36, 28.44], [1.42, 15.15, 27.29], [2.97, 0.49, 25.04], [1.41, 15.12, 22.75], [1.41, 1.42, 21.84], [2.96, 0.76, 20.57], [2.97, 12.6, 31.84], [1.42, 13.44, 29.6], [2.97, 14.29, 28.44], [2.97, 12.57, 27.29], [1.41, 13.42, 25.04], [2.97, 12.6, 22.63], [2.97, 14.37, 21.49], [1.42, 13.54, 20.23], [1.42, 10.01, 31.84], [2.97, 10.85, 29.6], [1.42, 11.71, 28.44], [1.42, 9.98, 27.29], [2.97, 10.83, 25.04], [1.42, 10.01, 22.66], [1.42, 11.76, 21.5], [2.97, 10.84, 20.27]], "largest_force_eV_per_A": 0.061}, "notes_on_the_results": {"warnings": ["The joined cell has rearranged, moving an atom of N in TaN by 1.6 Å, and another search could end elsewhere.", "The crystals have begun to react or mix, and the values include that. These atoms have lost at least half of their shortest bonds to their own crystal, and are bonded to the other: 1 N of TaN (from Ta to Ti)."]}, "run_times": ["structure search with the learned potential PET-MAD and D3 (108 atoms): 193 s on 16 vCPUs (AMD EPYC).", "r²SCAN+rVV10 relaxation of a slab in our DFT code, 3 runs (48 to 108 atoms): 73 to 645 s each on 16 vCPUs (AMD EPYC, Intel Xeon).", "r²SCAN+rVV10 single point of a slab in our DFT code, 3 runs (48 to 108 atoms): 43 to 137 s each on 16 vCPUs (AMD EPYC)."]}